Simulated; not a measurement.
{"formula": "Ta5Sb4", "space_group": "I4/m", "property": "phonon-limited electrical resistivity", "method": {"name": "Harmonic phonons and their coupling to the electrons by linear response in PBEsol, with spin–orbit coupling, and then the Boltzmann equation, whose result our own script scales to the converged plasma energy", "program": "dft", "known_error": "In our tests on 16 heavy metals it gave 0.6 to 1.3 times the measured resistivities, and typically 0.85 times."}, "notes": ["The mesh of phonons stands for a supercell 18 Å wide. The electrons' smearing of 0.4 eV, with which the phonons were calculated, can hide a weak charge-density wave. For the sums over the Fermi surface, the phonons and their coupling were interpolated onto a much denser mesh.", "The resistivity that is given without an axis is the inverse of the conductivity's mean over directions, the mean free path is a mean too, and the plasma energy a root mean square.", "In our tests on 19 superconductors, which were without spin–orbit coupling, λ in PBEsol missed the value inferred from experiment by a factor of 1.4 on average.", "It's in PBEsol since we don't run r²SCAN's linear response with spin–orbit coupling."], "caution": "Some of these results are doubtful; see the notes after them.", "values": {"resistivity_300K_microohm_cm": 52, "resistivity_by_axis_300K_microohm_cm": {"a": 62, "c": 40}, "resistivity_rise_300K_percent_per_K": 0.35, "resistivity_77K_microohm_cm": 9.4, "resistivity_of_8nm_wire_along_best_of_three_axes_300K_microohm_cm": 66, "current_weighted_mean_free_path_300K_nm": 6.2, "drude_lifetime_300K_fs": 15, "electronic_thermal_conductivity_by_wiedemann_franz_300K_W_per_m_K": 14, "plasma_energy_eV": 2.5, "plasma_energy_by_axis_eV": {"a": 2.3, "c": 2.8}, "root_mean_square_fermi_speed_1e6_m_per_s": 0.34, "states_of_both_spins_at_fermi_level_per_eV_per_atom": 0.41, "electron_phonon_coupling_lambda": 0.28, "transport_electron_phonon_coupling": 0.28, "phonon_energy_below_which_half_of_the_transport_coupling_lies_meV": 13, "phonon_energy_below_which_half_of_the_resistivity_at_77K_lies_meV": 12}, "structure": {"cell": {"a": 10.303, "c": 3.574}, "sites": [["Ta", "2a", 0, 0, 0], ["Ta", "8h", 0.3127, 0.373, 0], ["Sb", "8h", 0.0534, 0.294, 0]], "relaxed_in": "r²SCAN", "starting_structure": "a measured one from the Crystallography Open Database"}, "ground_state": {"method": "r²SCAN", "program": "dft", "energy_above_hull_meV_per_atom": 0, "magnetic_order": "none"}, "notes_on_the_results": {"notes": ["The values aren't for the structure given, but for the one to which it relaxes again in PBEsol without spin–orbit coupling, where its volume is 2.9% smaller.", "In μΩ cm, the resistivity is 1207 times the transport coupling, λ_tr, over the square of the plasma energy in eV, times 0.97 for how fully 300 K excites the phonons, and times 0.98 for the rest: the current favours the states that scatter least, and the bands change within kT of the Fermi level. The rise with temperature and the value at 77 K are by Ziman's formula, which at 77 K lay 10 to 80% above the full Boltzmann equation in our tests.", "The wire is a square one along c, the best of three directions at right angles, whose walls scatter every electron diffusely. Wires in other directions may differ: in our two tests on cubic metals, they gave up to 7% more in NiAl, and about twice as much in ReO₃.", "The mean free path isn't scaled to the converged plasma energy, and its convergence with the mesh for the Fermi surface wasn't checked. With an eighth of the points on the mesh for the Fermi surface, the resistivity comes out 1% lower, and the wire's differs by under 1%. The full mesh's density of states is within 3% of the converged one. The phonons' own mesh wasn't refined.", "The remaining notes are on the crystal's structure and ground state.", "Learned potentials relaxed some other structures of this formula and put them higher, and DFT didn't calculate them, so one may still be lower."]}, "run_times": {"this_property": ["PBEsol single point, 2 runs (9 atoms): 2 s (81 k-points) and 18 s (648 k-points) on 4 vCPUs.", "PBEsol relaxation (9 atoms, 192 k-points, 6 steps): 14 s on 4 vCPUs (Intel Xeon 6975P-C).", "PBEsol+SOC DFPT electron–phonon coupling with its ground state, Boltzmann resistivity and Eliashberg equations (9 atoms, 192 k-points, 24-point q-mesh, 3,000-point fine k- and q-mesh): 58 min on 60 vCPUs (Intel Xeon).", "Together these used 58 vCPU-hours."]}}